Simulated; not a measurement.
{"formula": "Mg4PdGa3", "space_group": "P4/mmm", "property": "optical response and colour of a metal", "method": {"name": "r²SCAN", "program": "dft", "known_error": "In our tests on 21 metals, its reflectance near 633 nm missed the measured one by 4 percentage points in the median, but by 19 to 28 in copper, TiN and AuAl₂, and in an earlier test by 38 in VN."}, "notes": ["The spectrum is that of independent particles, without local fields or spin–orbit coupling. The free electrons' damping isn't calculated, but taken as 0.1 eV. The transitions between bands are smeared by 0.1 eV, and their lifetimes, which would smooth peaks and dips, are left out.", "A reflectance is a flat surface's at normal incidence, and the colour is that of its mirror reflection in daylight. They and ε are means over polarisations. The film is free-standing and has that mean ε, and the sunlight is AM1.5G. The sphere is far smaller than the wavelength, and a value for a range is a mean over photon energy. The dip is the lowest clear local minimum from 390 to 750 nm, and its place is only rough.", "The lowest plasmon is taken as the first energy at which ε₁ rises through zero with an ε₂ under 2, or under 5 if that zero is sharp. The strongest peak of energy loss can lie far higher. Over 8 eV ε₁ often grazes zero, so the plasmon can be many eV wide, and another zero could have counted. Its energy hasn't been tested against measurement."], "structure": {"cell": {"a": 4.627, "c": 6.59}, "sites": [["Mg", "4i", 0, 0.5, 0.2391], ["Pd", "1a", 0, 0, 0], ["Ga", "1b", 0, 0, 0.5], ["Ga", "1c", 0.5, 0.5, 0], ["Ga", "1d", 0.5, 0.5, 0.5]], "relaxed_in": "r²SCAN", "starting_structure": "a calculated one from the Alexandria database"}, "values": {"unscreened_plasma_energy_of_free_electrons_eV": 7.64, "least_unscreened_plasma_energy_over_polarisations_eV": 7.4, "polarisation_of_plasmon_and_onset": "none, as they are those of the mean ε", "lowest_plasmon_eV": 12.94, "interband_onset_eV": null, "reflectance_percent": {"450 nm": 66, "550 nm": 80, "633 nm": 84, "650 nm": 85}, "permittivity_at_633_nm": {"ε1": -23, "ε2": 11}, "dip_in_reflectance": {"wavelength_nm": 460, "reflectance_percent": 66}, "interband_ε2": {"0.5 eV": 145, "0.75 eV": 64, "1 eV": 42, "1.25 eV": 25, "1.5 eV": 17, "2 eV": 10, "3 eV": 11, "5 eV": 4.2}, "plasmonic_quality_−ε1/ε2_at_633_nm": 2.0, "colour_CIELAB": {"L*": 91, "a*": 0, "b*": 10, "C*": 10}, "sunlight_absorbed_by_an_opaque_piece_percent": 16, "daylight_through_a_10_nm_film_percent": 28, "width_of_hyperbolic_range_eV": 0.0, "absorption_of_a_small_sphere_in_water_um2_per_um3": {"400 to 700 nm": 14, "700 to 1350 nm": 1.3}, "mean_interband_ε2_from_800_to_2500_nm": 48}, "ground_state": {"method": "r²SCAN", "program": "dft", "energy_above_hull_meV_per_atom": 63, "magnetic_order": "none"}, "notes_on_the_results": {"notes": ["The free electrons' plasma energy is 7.64 eV (7.7 across c and 7.4 along c). With the transitions between bands, the lowest plasmon lies at 12.94 eV, where the mean ε₁ rises through zero and ε₂, with the free electrons' part, is 0.33.", "Up to 8 eV, the mean ε₂ of the transitions between bands has a local peak of 11 at 2.8 eV. It is already over 1 at 0.3 eV, the lowest energy that is looked at, so no onset is given. A clear window, in which it stays under 1 just above the plasmon, is looked for only where the plasmon lies under 5 eV.", "The absorption of a small sphere of it in water has no strong, clear peak between 0.5 and 5 eV, but rises to 107 μm² per μm³ by 5 eV. The sphere's plasmon needs ε₁ near −3.5 and a small ε₂.", "The remaining notes are on the crystal's structure and ground state.", "Another structure of this formula, one from Alexandria in space group Pmm2, lies 31 meV per atom below the crystal."]}, "run_times": {"this_property": ["r²SCAN single point with independent-particle optics (8 atoms, 400 k-points, 100-point k-mesh for the optics, 97 bands, k·p interpolation between the k-points): 59 s on 4 vCPUs (Intel Xeon)."]}}